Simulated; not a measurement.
{"formula": "NbNi2TeSe2", "space_group": "P2_1/m", "property": "optical response and colour of a metal", "method": {"name": "r²SCAN+rVV10", "program": "dft", "known_error": "In our tests on 21 metals, its reflectance near 633 nm missed the measured one by 4 percentage points in the median, but by 19 to 28 in copper, TiN and AuAl₂, and in an earlier test by 38 in VN."}, "notes": ["The spectrum is that of independent particles, without local fields or spin–orbit coupling. The free electrons' damping isn't calculated, but taken as 0.1 eV. The transitions between bands are smeared by 0.1 eV, and their lifetimes, which would smooth peaks and dips, are left out.", "A reflectance is a flat surface's at normal incidence, and the colour is that of its mirror reflection in daylight. They and ε are means over polarisations. The film is free-standing and has that mean ε, and the sunlight is AM1.5G. The sphere is far smaller than the wavelength, and a value for a range is a mean over photon energy.", "Local fields would change ε most for light polarised perpendicular to its layers.", "The lowest plasmon is taken as the first energy at which ε₁ rises through zero with an ε₂ under 2, or under 5 if that zero is sharp. The strongest peak of energy loss can lie far higher. Over 8 eV ε₁ often grazes zero, so the plasmon can be many eV wide, and another zero could have counted. Its energy hasn't been tested against measurement."], "structure": {"cell": {"a": 7.343, "b": 3.685, "c": 9.777, "beta": 107.32}, "sites": [["Ni", "2e", 0.0419, 0.25, 0.4303], ["Ni", "2e", 0.5867, 0.25, 0.0882], ["Nb", "2e", 0.2144, 0.25, 0.7093], ["Te", "2e", 0.7183, 0.25, 0.5052], ["Se", "2e", 0.5631, 0.25, 0.841], ["Se", "2e", 0.9308, 0.25, 0.171]], "relaxed_in": "r²SCAN+rVV10", "starting_structure": "a calculated one from the Open Quantum Materials Database"}, "values": {"unscreened_plasma_energy_of_free_electrons_eV": 1.92, "least_unscreened_plasma_energy_over_polarisations_eV": 1.2, "polarisation_of_plasmon_and_onset": "in the direction in which the crystal conducts best", "lowest_plasmon_eV": 19.08, "interband_onset_eV": null, "reflectance_percent": {"450 nm": 41, "550 nm": 42, "633 nm": 39, "650 nm": 39}, "permittivity_at_633_nm": {"ε1": 8.8, "ε2": 12}, "interband_ε2": {"0.5 eV": 24, "0.75 eV": 13, "1 eV": 10, "1.25 eV": 11, "1.5 eV": 13, "2 eV": 12, "3 eV": 11, "5 eV": 5.6}, "colour_CIELAB": {"L*": 70, "a*": -1, "b*": 0, "C*": 1}, "sunlight_absorbed_by_an_opaque_piece_percent": 59, "daylight_through_a_10_nm_film_percent": 32, "width_of_hyperbolic_range_eV": 0.0, "absorption_of_a_small_sphere_in_water_um2_per_um3": {"400 to 700 nm": 12, "700 to 1350 nm": 5.1}, "mean_interband_ε2_from_800_to_2500_nm": 13}, "ground_state": {"method": "r²SCAN+rVV10", "program": "dft", "energy_above_hull_meV_per_atom": 25, "magnetic_order": "none"}, "notes_on_the_results": {"notes": ["The free electrons' plasma energy is 1.92 eV (2.6 along b, 1.6 at 42° from a and 1.2 at 25° from c). The plasmon is given for light polarised in the direction in which the crystal conducts best. That polarisation's ε₁ first rises through zero at 0.93 eV, but with an ε₂ of 16 that is too damped to count as a plasmon. The lowest zero that is sharp, or has little loss, is the plasmon at 19.08 eV.", "Up to 8 eV, the mean ε₂ of the transitions between bands has local peaks of 14 at 2.2 eV and 9.0 at 5.5 eV. For light polarised in the direction in which the crystal conducts best, the ε₂ of the transitions between bands is already over 1 at 0.3 eV, the lowest energy that is looked at, so no onset is given. A clear window, in which it stays under 1 just above the plasmon, is looked for only where the plasmon lies under 5 eV.", "At 633 nm, by axis, ε is 3.6 + 14i along b, 8.1 + 4.7i at 32° from a and 15 + 17i at 50° from c. Depending on the polarisation, the reflectance runs from 27 to 46%, a contrast of 19 points.", "Between 0.5 and 5 eV, a small sphere of it in water absorbs with its most prominent peak at 4.24 eV, where its cross-section for each volume is 50 μm² per μm³ and ε is −0.86 + 5.0i for the polarisation that absorbs most. The sphere's plasmon needs ε₁ near −3.5 and a small ε₂.", "From 5.68 eV to 7.56 eV, ε₁ is negative for one polarisation and positive for another, and that is the widest of several such stretches. But to count as hyperbolic it has to be larger in size than ε₂ in both, and no such range is 0.05 eV wide. Within that stretch it comes nearest at 5.97 eV, where ε is −2.0 + 8.5i nearly perpendicular to the bc plane and 1.7 + 7.2i at 3° from c."]}, "run_times": {"this_property": ["r²SCAN+rVV10 single point with independent-particle optics (12 atoms, 240 k-points, 120-point k-mesh for the optics, 200 bands, k·p interpolation between the k-points): 66 s on 16 vCPUs (AMD EPYC)."]}}